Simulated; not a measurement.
{"formula": "Co3B7O13Cl", "space_group": "R3c", "property": "relaxed structure and formation energy", "method": {"name": "r²SCAN+U (U = 2.3 eV on Co)", "program": "dft", "known_error": "On oxides and halides with a U in our tests, it missed measured formation enthalpies by 0.03 eV per atom and volumes by 1% on average. Its competing phases and elements may have used any of our builds. Put on one zero, their energies agreed within 0.13 meV per atom in nine of ten, but about one magnetic run in fifty ended in another state."}, "notes": ["A learned potential took the relaxation's first steps, and DFT finished it. No distortion of lower symmetry was looked for, except any that an order of spins or orbitals brings, so the crystal may be unstable against one.", "The hull is built from a list of measured and predicted phases of these elements, in the same method. Most of those were relaxed by a learned potential and then loosely by DFT, which in a few left the potential's cell as it was.", "The energies of the metals with a U, and of O₂, F₂ and Cl₂, each have a shift that is fitted to measured formation enthalpies.", "A label such as B1 counts that element's sites, in the structure's order.", "Our list of phases has no other structure of this formula, so none was compared.", "In our tests on oxides, the gap in r²SCAN with a U missed measured ones by 0.5 eV on average, and was about as often too wide as too narrow.", "r²SCAN+U can choose the wrong magnetic order, or give one to a crystal that really has none."], "caution": "Some of these results are doubtful; see the notes after them.", "structure": {"cell": {"a": 8.546, "c": 21.026}, "sites": [["Co", "18b", 0.0384, 0.5177, 0], ["B", "6a", 0, 0, 0.1085], ["B", "18b", 0.0037, 0.5017, 0.2564], ["B", "18b", 0.1019, 0.2043, 0.4783], ["O", "6a", 0, 0, 0.4956], ["O", "18b", 0.0002, 0.1601, 0.6115], ["O", "18b", 0.0229, 0.2212, 0.9191], ["O", "18b", 0.0259, 0.4377, 0.6949], ["O", "18b", 0.0709, 0.3759, 0.1372], ["Cl", "6a", 0, 0, 0.2736]], "relaxed_in": "r²SCAN+U (U = 2.3 eV on Co)", "before_relaxation": {"source": "a calculated one from the Materials Project", "space_group": "R3c", "cell": {"a": 8.624, "c": 21.228}, "sites": [["Co", "18b", 0.039, 0.5184, 0], ["B", "6a", 0, 0, 0.1094], ["B", "18b", 0.0042, 0.5018, 0.2563], ["B", "18b", 0.1021, 0.2046, 0.4779], ["O", "6a", 0, 0, 0.4946], ["O", "18b", 0.0009, 0.1601, 0.6123], ["O", "18b", 0.0231, 0.2233, 0.9189], ["O", "18b", 0.0264, 0.4389, 0.6947], ["O", "18b", 0.0706, 0.3763, 0.1364], ["Cl", "6a", 0, 0, 0.2768]]}}, "values": {"formation_energy_eV_per_atom": -2.335, "energy_above_hull_meV_per_atom": 0, "band_gap_eV": 3.78, "gap_is_direct": true, "least_direct_gap_eV": 3.78, "density_g_per_cm3": 3.71, "volume_Å3_per_atom": 9.24, "magnetic_order": "antiferromagnetic", "kind_of_order_is_decided_in_this_method": true, "net_moment_μB_per_formula_unit": 0.0, "dimensions_of_bonding": 3, "is_polar": true, "nearest_neighbours_Å": {"B–O": 1.37, "Co–O": 2.03, "Co–Cl": 2.52}, "neighbours": {"Co": "4 O (1 at 2.03, 1 at 2.06 and 2 at 2.08 Å) and 1 Cl at 2.52 Å", "B1": "3 O at 1.37 Å", "B2 and B3": "4 O at 1.44 to 1.55 Å", "O1": "3 B at 1.55 Å", "O2, O3, O4 and O5": "2 B at 1.37 to 1.50 Å (115 to 120° apart) and 1 Co at 2.03 to 2.08 Å", "Cl": "3 Co at 2.52 Å"}, "shortest_distances_of_other_pairs_Å": {"Co–Co": 3.78}, "lowest_mixture_of_other_formulas": [{"formula": "CoB4O7", "space_group": "Pbca", "share_of_atoms": 0.65, "formation_energy_eV_per_atom": -2.457, "structure_is_from": "the Materials Project"}, {"formula": "Co4B6O13", "space_group": "I-43m", "share_of_atoms": 0.287, "formation_energy_eV_per_atom": -2.239, "structure_is_from": "the Materials Project"}, {"formula": "CoCl2", "space_group": "R-3m", "share_of_atoms": 0.062, "formation_energy_eV_per_atom": -1.074, "structure_is_from": "the Materials Project"}], "energy_above_that_mixture_meV_per_atom": -27}, "notes_on_the_results": {"notes": ["Through its 4 O and 1 Cl, Co shares corners with 2 Co (Co–Cl–Co 97°) and 8 B. Through its 3 O, B1 shares corners with 3 Co and 3 B (B–O–B 119°). Through its 4 O, B2 shares corners with 4 Co and 4 B (B–O–B 115 to 120°). Through its 4 O, B3 shares corners with 3 Co and 5 B (B–O–B 115 to 120°).", "The formation energy is relative to Co's fitted energy, α-rhombohedral B, O₂'s fitted energy and Cl₂'s fitted energy.", "The relaxed crystal is itself among the listed phases, one from the Materials Project, and the Materials Project or the COD lists a sample in its space group.", "Occupations of the d shells' natural orbitals, out of 1 for each spin, with U = 2.3 eV on Co: Co, majority 1.00 × 4, 0.99 and minority 1.00, 0.99, 0.13, 0.06, 0.04.", "The electrons with a U may settle in several states, and this is the lowest that a search found in this cell.", "The band gap is direct, at Γ."]}, "run_times": {"relaxation_and_ground_state": ["The learned potential PET-OMat, first guess at the structure, which DFT may not use (48 atoms): 12 s on 4 vCPUs (AMD EPYC).", "r²SCAN+U single point, 24 runs (spin-polarised): from 18 s (48 atoms, 3×3×3 k-mesh) to 3.0 min (48 atoms, 108 k-points) on 16 vCPUs (AMD EPYC), summing to 16 min.", "r²SCAN+U single point (48 atoms, 3×3×3 k-mesh, light settings): 18 s on 4 vCPUs (AMD EPYC).", "r²SCAN+U search for the lowest filling of the orbitals (48 atoms, 9 k-points, spin-polarised, light settings): 10 min on 4 vCPUs (AMD EPYC).", "r²SCAN+U search for the lowest filling of the orbitals (48 atoms, 9 k-points, spin-polarised, light settings): 41 s on 16 vCPUs (AMD EPYC).", "r²SCAN+U relaxation (48 atoms, 3×3×3 k-mesh, spin-polarised, 6 steps): 43 s on 16 vCPUs (AMD EPYC).", "r²SCAN+U single point with band energies, 2 runs (48 atoms, 108 k-points, spin-polarised): 2.8 min (bands at 7 k-points) and 4.4 min (bands at 119 k-points) on 16 vCPUs (AMD EPYC).", "Together these used 7.1 vCPU-hours."]}}